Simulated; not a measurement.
{"formula": "Bi3In5S12", "space_group": "C2/m", "property": "point defect", "of": {"defect": "In on Bi's site", "site": ["Bi", "4i", 0.447, 0, 0.2903]}, "method": {"name": "DD-RSH-CAM supercell at one k-point, with the atoms held where r²SCAN left them after a search in PBEsol, and corrected for its size", "program": "VASP 6.6.1, with our DFT code for the band gap and the permittivities, and pydefect 0.10.1 for the correction"}, "notes": ["VASP then ran DD-RSH-CAM on four of the defect's structures and on the perfect cell, with the atoms held. Those are the states that were stable in r²SCAN or might become so, and the hybrid hasn't tested any other charge. The valence-band top is the perfect cell's highest level, moved by r²SCAN's step from its k-point to the true top, and the gap of 2.2 eV is DD-RSH-CAM's by our DFT code. These values leave out spin–orbit coupling, which narrows the ground state's gap by 0.12 eV. DD-RSH-CAM's share of exact exchange falls from 100% at short range to 11% at long range, which is the inverse of the crystal's electronic permittivity, and is half way between at 0.4 Å.", "Only the nearest neighbours are listed, so longer bonds may be left out.", "The remaining notes are on the crystal's structure and ground state.", "With spin–orbit coupling a gap in r²SCAN is usually too narrow, so it needn't be nearer the real one than the gap without."], "caution": "The crystal's structure or ground state is in some doubt; see the notes after the results.", "values": {"host_band_gap_eV": 2.24, "stable_charges": [0, -2], "further_charges_may_be_stable": true, "transition_levels": [{"charges": "0/-2", "above_valence_band_eV": 1.8, "below_conduction_band_eV": 0.44}]}, "structure": {"cell": {"a": 33.42, "b": 3.893, "c": 14.465, "beta": 90.37}, "sites": [["Bi", "4i", 0.1344, 0, 0.4855], ["Bi", "4i", 0.3228, 0, 0.7698], ["Bi", "4i", 0.447, 0, 0.2903], ["In", "2a", 0, 0, 0], ["In", "2c", 0, 0, 0.5], ["In", "4i", 0.0699, 0, 0.22], ["In", "4i", 0.2179, 0, 0.9161], ["In", "4i", 0.3264, 0, 0.2799], ["In", "4i", 0.4022, 0, 0.0058], ["S", "4i", 0.0057, 0, 0.3186], ["S", "4i", 0.0621, 0, 0.9013], ["S", "4i", 0.1144, 0, 0.6816], ["S", "4i", 0.1251, 0, 0.1028], ["S", "4i", 0.1931, 0, 0.3483], ["S", "4i", 0.2217, 0, 0.7372], ["S", "4i", 0.2277, 0, 0.0902], ["S", "4i", 0.3185, 0, 0.459], ["S", "4i", 0.3376, 0, 0.1016], ["S", "4i", 0.397, 0, 0.6897], ["S", "4i", 0.4473, 0, 0.473], ["S", "4i", 0.4661, 0, 0.8947]], "relaxed_in": "r²SCAN", "starting_structure": "a calculated one from the Materials Project"}, "ground_state": {"method": "r²SCAN", "program": "our DFT code", "energy_above_hull_meV_per_atom": 10, "magnetic_order": "none"}, "notes_on_the_results": {"notes": ["Charges from 0 to −2 were calculated, in a supercell of 120 atoms whose images lie 11.7 Å apart. There, at one mean-value k-point, away from Γ, VASP relaxed eleven defect structures with PBEsol, and then, with r²SCAN, the best at each charge that the defect held. A relaxation stops, often at its first step in the second functional, once it is predicted to gain under 4 meV more in the first or 8 meV in the second, and that gain is counted. One that runs out of steps may have up to 50 meV left. The size correction (after Kumagai and Oba) uses a static permittivity of 28 to 63 by axis. Of three sites it is on the one that is lowest at a charge of −2, by 0.31 and 0.50 eV in PBEsol. Its other charges were started only there, and on another site its levels may differ. Of the six sites that Bi has, only three were calculated.", "As the Fermi level rises through the gap, the defect's charge goes from 0 to −2. (0/−2) lies 1.80 eV above the valence-band top and 0.44 eV below the conduction-band bottom. It takes more than one electron at once, but there the charge −1 lies 0.06 eV higher, so near that a negative U isn't shown. No positive state was found to be stable in the gap.", "Counting from the valence-band top, the study from r²SCAN's energies, in HSE06's gap of 2.1 eV, has (0/−2) at 1.72 eV. That puts (0/−2) 0.38 eV below HSE06's conduction-band bottom.", "At a charge of −2, it has 7 S at 2.89 to 3.24 Å, where Bi had 7 S at 2.64 to 3.40 Å, and lies 0.3 Å off the site. At a charge of 0, it has 5 S at 2.49 to 2.65 Å, where Bi had 5 S at 2.64 to 2.86 Å, and lies 0.5 Å off the site.", "No run was made at a positive charge, since the search stops where PBEsol shows no level of the defect's own for more holes, so such a state isn't ruled out.", "The remaining notes are on the crystal's structure and ground state.", "The crystal's relaxation began in space group P1 with 40 atoms in the primitive cell, and ended within 0.03 Å of the higher symmetry of space group C2/m.", "The ground state's band edges weren't searched for again with spin–orbit coupling, so its gap with that may be too wide.", "Spin–orbit coupling narrows the gap in r²SCAN little, if at all. In our tests on such compounds of Pb, Bi or Po, that gap was typically 20 to 30% narrower than HSE06's, which may itself be too wide."], "on_the_method": {"known_error": "This sort of defect wasn't checked systematically, but donors' levels deeper than 0.1 eV were 0.4 eV from measured ones on average, and anion vacancies' 0.2 eV."}}, "run_times": {"this_property": ["Our DFT code, r²SCAN DFPT permittivity and Born charges with their ground state (40 atoms, 20 k-points, further k-points of its own for the field's response): 2.4 min on 16 vCPUs (AMD EPYC).", "Our DFT code, RPA@r²SCAN dielectric matrix at one q-point with its ground state (40 atoms, 2 k-points, 3,925 empty bands, 100 eV screening cutoff): 9.8 min on 16 vCPUs (Intel Xeon).", "Our DFT code, DD-RSH-CAM single point (40 atoms, 6 k-points): 4.7 min on 32 vCPUs (AMD EPYC).", "Our DFT code, DD-RSH-CAM's screened stand-in single point with band energies (40 atoms, 6 k-points, bands at 4 k-points): 10 min on 32 vCPUs (Intel Xeon).", "Our DFT code, r²SCAN single point, 2 runs (40 atoms): 12 s (10 k-points) and 76 s (48 k-points) on 16 vCPUs (Intel Xeon).", "Our DFT code, HSE06 single point with band energies (40 atoms, 6 k-points, bands at 4 k-points): 5.5 min on 32 vCPUs (Intel Xeon).", "Our DFT code, r²SCAN single point with band energies (40 atoms, 20 k-points, bands at 4 k-points): 17 s on 16 vCPUs (AMD EPYC).", "Our DFT code, r²SCAN DFPT Γ-point phonons, permittivity and Born charges with their ground state (40 atoms, 20 k-points, further k-points of its own for the field's response): 21 min on 16 vCPUs (Intel Xeon).", "Our DFT code, r²SCAN DFPT Γ-point phonons with their ground state (40 atoms, 64 k-points): 74 min on 16 vCPUs (Intel Xeon).", "pydefect, finite-size charge corrections, 22 runs: 2 to 13 s each on 4 vCPUs, summing to 2.0 min.", "Its runs, timed or not, include those on the perfect crystal, and the semilocal search for the defect's structures."]}}